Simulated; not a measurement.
{"formula": "BaMoO4", "space_group": "I4_1/a", "property": "relaxed structure and ground state", "method": {"name": "vdW-DF-cx", "program": "VASP 6.6.1", "in_general": "The crystal is relaxed with density functional theory in VASP, a plane-wave PAW code, using vdW-DF-cx, a nonlocal van der Waals functional, with spin. DFT starts from a learned potential's guess (PET-MAD or PET-OMat) where that lies near the starting structure, and from the starting structure too where the guess goes far. A few collinear magnetic orders are tried wherever a moment survives, and the relaxation keeps the starting symmetry unless such an order lowers it. All this is at 0 K, for perfectly ordered crystals, without zero-point energy, spin–orbit coupling or a Hubbard U. VASP gives the energies, forces and stresses, and our own optimiser moves the atoms and the cell, with the stress corrected for the finite cutoff."}, "values": {"volume_Å3_per_atom": 16.5, "density_g_per_cm3": 4.99, "formation_energy_eV_per_atom": -2.646, "band_gap_eV": 4.03, "least_direct_gap_eV": 4.03, "magnetic_order": "none"}, "structure": {"origin_choice": 2, "cell": {"a": 5.585, "c": 12.694}, "sites": [["Ba", "4a", 0, 0.25, 0.125], ["Mo", "4b", 0, 0.25, 0.625], ["O", "16f", 0.1232, 0.0161, 0.7032]], "relaxed_in": "vdW-DF-cx", "starting_structure": "a measured one from the Crystallography Open Database", "before_relaxation": {"space_group": "I4_1/a", "origin_choice": 2, "cell": {"a": 5.585, "c": 12.829}, "sites": [["Ba", "4a", 0, 0.25, 0.125], ["Mo", "4b", 0, 0.25, 0.625], ["O", "16f", 0.1146, 0.0217, 0.7]]}}, "measured": ["Measured at 298 K: a = 5.585 Å and c = 12.829 Å (Nogueira et al., Journal of Applied Crystallography, 2013; COD 2300459). The relaxed volume is 1.1% smaller. In the measured cell, the relaxed fractional coordinates put every atom within 0.08 Å of its measured place."], "notes_on_the_results": {"notes": ["Relaxed BaMoO₄: space group I4_1/a, 12 atoms in the primitive cell, 16.50 Å³ per atom, 4.99 g/cm³", "Neighbours: Ba has 8 O (4 at 2.73 and 4 at 2.76 Å) [BaO₈ triangular dodecahedron]. Mo has 4 O at 1.78 Å [MoO₄ tetrahedron]. O has 1 Mo at 1.78 Å and 2 Ba at 2.73 and 2.76 Å. The shortest Ba–Mo distance is 3.95 Å.", "Formation energy: −2.646 eV per atom, from bcc Ba (space group Im-3m), bcc Mo (space group Im-3m) and O₂ molecules.", "Magnetism: no moments survive from a start with parallel spins.", "Band gap (vdW-DF-cx): 4.03 eV, direct, at Γ."]}, "run_times": {"this_calculation": ["VASP, vdW-DF-cx single point, 2 runs (12 atoms): 70 s (32 k-points, spin-polarised, light settings) and 87 s (128 k-points) on 16 vCPUs (AMD EPYC).", "The learned potential PET-OMat, finite-difference Hessian to precondition DFT's relaxation (12 atoms): 12 s on 4 vCPUs (AMD EPYC).", "VASP, vdW-DF-cx relaxation (12 atoms, 32 k-points, 4 steps): 2.0 min on 16 vCPUs (AMD EPYC).", "VASP, vdW-DF-cx single point with band energies (12 atoms, 4×4×4 k-mesh, bands at 47 k-points): 89 s on 16 vCPUs (AMD EPYC).", "Together these used 99 vCPU-minutes."]}}